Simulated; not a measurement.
{"formula": "YAg(CO3)2", "space_group": "C2/c", "property": "quasiparticle band gap", "method": {"name": "G₀W₀ from r²SCAN with the DFT code's correction for the incomplete basis, without phonons or spin–orbit coupling, but for the values that name the coupling", "program": "The DFT code, with the basis correction from", "known_error": "In our tests on 29 compounds of Ag, G₀W₀ from r²SCAN with the basis correction and the self-energy's diagonal alone missed 16 measured band gaps by 0.2 eV on average (by 7% in the median) and by 0.4 at worst, and was too wide in 4 and too narrow in 12. It lay from 0.27 eV below to 0.70 eV above the 13 measured optical gaps, which excitons can lower, and differed from them by 9% in the median. Spin–orbit coupling was included in those tests."}, "notes": ["For the gap with spin–orbit coupling, each band edge is moved as the coupling moves it in r²SCAN.", "Excitons absorb light below this gap: by some tens of meV in a covalent semiconductor, by up to several tenths of an eV in an oxide, and by 1 to 4 eV where molecular ions or separate groups, such as NO₂⁻ or VO₄³⁻, hold them.", "Coordinates of k are in the reciprocal axes of the conventional cell."], "caution": "Some of these results are doubtful; see the notes after them.", "values": {"band_gap_eV": 6.31, "gap_type": "direct, or nearly so", "valence_top_at": "Γ", "conduction_bottom_at": "Γ", "least_direct_gap_eV": 6.31, "numerical_error_eV": 0.25, "quasiparticle_weight_at_valence_top": 0.79, "quasiparticle_weight_at_conduction_bottom": 0.84, "gap_between_the_same_states_in_r²SCAN_eV": 3.65, "gap_between_the_same_states_with_bare_exchange_eV": 13.5, "band_gap_with_spin_orbit_eV": 6.28, "least_direct_gap_with_spin_orbit_eV": 6.28}, "structure": {"cell": {"a": 9.583, "b": 8.234, "c": 7.195, "beta": 119.97}, "sites": [["Ag", "4e", 0, 0.0704, 0.25], ["Y", "4e", 0, 0.5873, 0.25], ["C", "8f", 0.239, 0.3642, 0.2792], ["O", "8f", 0.0932, 0.3753, 0.1169], ["O", "8f", 0.1537, 0.2151, 0.7327], ["O", "8f", 0.2364, 0.0565, 0.5526]], "relaxed_in": "r²SCAN", "starting_structure": "a calculated one from the Alexandria database"}, "ground_state": {"method": "r²SCAN", "program": "dft", "energy_above_hull_meV_per_atom": 9, "band_gap_eV": 3.63, "magnetic_order": "none"}, "notes_on_the_results": {"notes": ["Other k-points, in another valley or along a flat band, lie so near an edge in energy that whether the gap is direct is too close to tell. Taken at face value, the valence band is about as high at a point near k = (0, 0, 0.27) as at Γ.", "On 27 k-points, with the screening and the empty bands cut off at 100 eV, G₀W₀'s gap is an unconverged 5.68 eV between the final edge states. Extrapolating the mesh, from 12 and 27 points, changes that by 0.00 eV. The DFT code's own correction for the incomplete basis, taken from two further runs on that finer mesh, one without it and one with it and with the program's own choice of bands and screening cutoff, changes it by +0.63 eV. The numerical error is about ±0.25 eV, mostly from the basis. The basis's share of that error isn't measured for this crystal, but is taken as 40% of the correction, and at least 0.25 eV.", "The compact d levels of Ag converge very slowly with the basis in GW, so where they form a band edge, the gap rests on the DFT code's correction for that basis, and may be off by a few tenths of an eV.", "As is usual, this G₀W₀ takes only the self-energy's diagonal, and linearises the quasiparticle equation. The weights Z are from the runs without the basis correction.", "The DFT code gives the quasiparticle levels and their correction for the basis, and our own scripts extrapolate them in k-points and interpolate them onto a denser mesh of k-points."]}, "run_times": {"this_property": ["G₀W₀@r²SCAN quasiparticle energies with their ground state (20 atoms, 12 k-points, 632 bands, 100 eV screening cutoff): 39 s on 4 vCPUs (Intel Xeon).", "G₀W₀@r²SCAN quasiparticle energies with their ground state (20 atoms, 3×3×3 k-mesh, 632 bands, 100 eV screening cutoff): 32 s on 16 vCPUs (Intel Xeon).", "r²SCAN single point with band energies, 2 runs (20 atoms, 36 k-points): 12 s (bands at 11 k-points) and 18 s (bands at 2 k-points) on 4 vCPUs (Intel Xeon).", "G₀W₀@r²SCAN quasiparticle energies without the basis correction, with their ground state (20 atoms, 3×3×3 k-mesh, 632 bands, 100 eV screening cutoff): 67 s on 4 vCPUs (Intel Xeon).", "G₀W₀@r²SCAN quasiparticle energies with the basis correction, with their ground state (20 atoms, 3×3×3 k-mesh, 418 bands, 100 eV screening cutoff): 68 s on 4 vCPUs (Intel Xeon).", "r²SCAN+SOC single point with band energies (20 atoms, 36 k-points, with a search for the band edges over many further k-points): 17 s on 16 vCPUs (Intel Xeon).", "Together these used 27 vCPU-minutes."]}}